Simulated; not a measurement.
{"formula": "GeS2", "space_group": "P4_2/nmc", "property": "point defect", "of": {"defect": "Cl on S's site"}, "method": {"name": "HSE06 supercell at one k-point, with the atoms held where r²SCAN+rVV10 left them after a search in PBEsol, and corrected for its size", "program": "VASP 6.6.1, with our DFT code for the band gap and the permittivities, and pydefect 0.10.1 for the correction"}, "notes": ["Charges from +1 to −1 were calculated, in a supercell of 48 atoms whose images lie 9.8 Å apart. There, at one mean-value k-point, away from Γ, VASP relaxed ten defect structures with PBEsol, and then, with r²SCAN+rVV10, the best at each charge that the defect held. A relaxation stops, often at its first step in the second functional, once it is predicted to gain under 4 meV more in the first or 8 meV in the second, and that gain is counted. One that runs out of steps may have up to 50 meV left. The size correction (after Kumagai and Oba) uses a static permittivity of 5.2 to 10.1 by axis.", "Only the nearest neighbours are listed, so longer bonds may be left out.", "The remaining notes are on the crystal's structure and ground state.", "A real form can lie above another if it is made at high pressure or temperature. DFT can also misrank two forms, as r²SCAN puts rutile above anatase, and hcp Co above bcc.", "The gap in r²SCAN+rVV10 is typically 20 to 30% too narrow, by our tests."], "caution": "Some of these results are doubtful; see the notes after them.", "values": {"host_band_gap_eV": 2.26, "stable_charges": [1, 0, -1], "transition_levels": [{"charges": "+1/0", "above_valence_band_eV": 1.44, "below_conduction_band_eV": 0.83}, {"charges": "0/-1", "above_valence_band_eV": 1.62, "below_conduction_band_eV": 0.64}]}, "structure": {"origin_choice": 2, "cell": {"a": 3.476, "c": 11.006}, "sites": [["Ge", "2a", 0.75, 0.25, 0.75], ["S", "4d", 0.25, 0.25, 0.1221]], "relaxed_in": "r²SCAN+rVV10", "starting_structure": "a calculated one from the Materials Project"}, "ground_state": {"method": "r²SCAN+rVV10", "program": "our DFT code", "energy_above_hull_meV_per_atom": 26, "magnetic_order": "none"}, "notes_on_the_results": {"notes": ["VASP then ran HSE06 on three of the defect's structures and on the perfect cell, with the atoms held. Those are the states that were stable in r²SCAN or might become so, and the hybrid hasn't tested any other charge. The valence-band top is the perfect cell's highest level, moved by r²SCAN's step from its k-point to the true top, and the gap of 2.3 eV is HSE06's by our DFT code.", "As the Fermi level rises through the gap, the defect's charge goes from +1 to 0, then −1. (+1/0) lies 1.44 eV above the valence-band top and 0.83 eV below the conduction-band bottom. (0/−1) lies 1.62 eV above the valence-band top and 0.64 eV below the conduction-band bottom.", "Counting from the valence-band top, the study from r²SCAN+rVV10's energies, in the same gap, has (+1/0) at 1.33 eV; (0/−1) at 1.63 eV.", "At a charge of +1, it has 2 Ge at 2.36 to 2.40 Å, where S had 2 Ge at 2.24 Å. At a charge of 0, with one unpaired electron and 41% of the atoms' spin on one Ge, it has 1 Ge at 2.20 Å, where S had 2 Ge at 2.24 Å (of which 1 Ge is now 2.80 Å away), and lies 0.5 Å off the site. At a charge of −1, it has 1 Ge at 2.18 Å, where S had 2 Ge at 2.24 Å (of which 1 Ge is now 2.96 Å away), and lies 0.7 Å off the site.", "The charge 0 is stable by only 0.09 eV, which is within this method's error, so it may not be stable at all.", "The remaining notes are on the crystal's structure and ground state.", "The crystal lies 26 meV per atom above another structure of this formula, a measured one (COD 1528803) in space group I-42d, whose strongest bonds, judged by their lengths, form a three-dimensional network."], "on_the_method": {"known_error": "Twenty donors' levels were 0.13 eV from measured ones on average, but the eight deeper than 0.1 eV were 0.3 off and the worst 1.2."}}, "run_times": {"this_property": ["Our DFT code, r²SCAN single point, 2 runs (6 atoms): 6 s (64 k-points) and 7 s (288 k-points) on 4 vCPUs (AMD EPYC).", "Our DFT code, r²SCAN single point with band energies, 2 runs (6 atoms, 64 k-points): 7 s (bands at 21 k-points) and 8 s (bands at 67 k-points) on 4 vCPUs (AMD EPYC).", "Our DFT code, HSE06 single point with band energies (6 atoms, 98 k-points, bands at 4 k-points): 30 s on 16 vCPUs (AMD EPYC).", "Our DFT code, r²SCAN single point with band energies (6 atoms, 144 k-points, bands at 4 k-points): 6 s on 4 vCPUs (AMD EPYC).", "Our DFT code, r²SCAN DFPT Γ-point phonons, permittivity and Born charges with their ground state (6 atoms, 128 k-points, 432-point k-mesh for the density and further k-points of its own for the field's response): 29 s on 16 vCPUs (AMD EPYC).", "pydefect, finite-size charge corrections, 11 runs: 2 to 3 s each on 4 vCPUs (AMD EPYC), summing to 26 s.", "Its runs, timed or not, include those on the perfect crystal, and the semilocal search for the defect's structures."]}}